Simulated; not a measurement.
{"formula": "CaYPd2Si4", "space_group": "Amm2", "property": "relaxed structure and formation energy", "method": {"name": "r²SCAN", "program": "dft", "known_error": "On alloys and other crystals with few anions or none in our tests, it missed measured formation enthalpies by 0.05 eV per atom and volumes by 1.5% on average. Its competing phases and elements may have used any of our builds. Put on one zero, their energies agreed within 0.13 meV per atom in nine of ten, but about one magnetic run in fifty ended in another state."}, "notes": ["A learned potential took the relaxation's first steps, and DFT finished it. No distortion of lower symmetry was looked for, except any that an order of spins or orbitals brings, so the crystal may be unstable against one.", "The hull is built from a list of measured and predicted phases of these elements, in the same method. Most of those were relaxed by a learned potential and then loosely by DFT, which in a few left the potential's cell as it was.", "In our tests the cohesive energies of 22 transition metals missed by 0.4 eV per atom on average, and a compound carries its elements' errors in proportion.", "The states at the Fermi level are averaged over about 0.1 eV.", "A label such as Pd1 counts that element's sites, in the structure's order.", "Our list of phases has no other structure of this formula, so none was compared."], "values": {"formation_energy_eV_per_atom": -0.752, "energy_above_hull_meV_per_atom": 51, "cohesive_energy_eV_per_atom": 4.89, "band_gap_eV": 0.0, "states_at_fermi_level_per_eV_per_atom": 0.32, "unenhanced_sommerfeld_coefficient_mJ_per_K2_per_mol_of_atoms": 0.75, "density_g_per_cm3": 5.18, "volume_Å3_per_atom": 18.19, "magnetic_order": "none", "dimensions_of_bonding": 3, "is_polar": true, "nearest_neighbours_Å": {"Pd–Si": 2.38, "Si–Si": 2.38, "Y–Si": 3.09, "Ca–Si": 3.1}, "neighbours": {"Ca": "10 Si at 3.10 to 3.35 Å and 4 Pd at 3.14 Å", "Y": "10 Si at 3.09 to 3.33 Å and 4 Pd at 3.12 Å", "Pd1": "5 Si (1 at 2.38, 2 at 2.43 and 2 at 2.46 Å) and 4 Y at 3.12 Å", "Pd2": "5 Si (2 at 2.43, 1 at 2.44 and 2 at 2.46 Å) and 4 Ca at 3.14 Å", "Si1 and Si4": "4 Pd at 2.43 to 2.46 Å, 4 Si at 2.87 Å, 2 Y at 3.27 to 3.33 Å and 2 Ca at 3.29 to 3.35 Å [distorted cuboctahedron]", "Si2": "1 Pd at 2.38 Å, 2 Si at 2.38 Å, 4 Y at 3.09 Å and 2 Ca at 3.21 Å", "Si3": "2 Si at 2.38 Å, 1 Pd at 2.44 Å, 4 Ca at 3.10 Å and 2 Y at 3.18 Å"}, "shortest_distances_of_other_pairs_Å": {"Pd–Pd": 3.96}, "lowest_mixture_of_other_formulas": [{"formula": "Ca2PdSi3", "space_group": "P6/mmm", "share_of_atoms": 0.375, "formation_energy_eV_per_atom": -0.733, "structure_is_by_analogy": true}, {"formula": "YPd2Si2", "space_group": "I4/mmm", "share_of_atoms": 0.312, "formation_energy_eV_per_atom": -0.976, "structure_is_from": "the Materials Project"}, {"formula": "YPdSi2", "space_group": "Pnma", "share_of_atoms": 0.25, "formation_energy_eV_per_atom": -0.893, "structure_is_by_analogy": true}, {"formula": "Si", "share_of_atoms": 0.062}], "energy_above_that_mixture_meV_per_atom": 51}, "structure": {"cell": {"a": 4.005, "b": 4.114, "c": 17.668}, "sites": [["Ca", "2a", 0, 0, 0], ["Y", "2b", 0.5, 0, 0.2041], ["Pd", "2a", 0, 0, 0.7739], ["Pd", "2b", 0.5, 0, 0.4284], ["Si", "2a", 0, 0, 0.3503], ["Si", "2a", 0, 0, 0.6395], ["Si", "2b", 0.5, 0, 0.5666], ["Si", "2b", 0.5, 0, 0.8522]], "relaxed_in": "r²SCAN", "before_relaxation": {"source": "a calculated one from the Open Quantum Materials Database", "space_group": "Amm2", "cell": {"a": 4.035, "b": 4.114, "c": 17.664}, "sites": [["Ca", "2a", 0, 0, 0], ["Y", "2b", 0.5, 0, 0.2031], ["Pd", "2a", 0, 0, 0.773], ["Pd", "2b", 0.5, 0, 0.4284], ["Si", "2a", 0, 0, 0.3502], ["Si", "2a", 0, 0, 0.6382], ["Si", "2b", 0.5, 0, 0.5663], ["Si", "2b", 0.5, 0, 0.8511]]}}, "notes_on_the_results": {"notes": ["The formation energy is relative to fcc Ca, hcp Y (ferromagnetic in r²SCAN, unlike the real metal; the moments lower that metal by about 40 meV per Y atom), fcc Pd (ferromagnetic in r²SCAN, unlike the real metal; the moments lower that metal by about 10 meV per Pd atom) and diamond Si.", "No lower state came from starting with parallel spins."]}, "run_times": {"relaxation_and_ground_state": ["The learned potential PET-MAD, first guess at the structure, which DFT may not use (8 atoms): 15 s on 4 vCPUs (AMD EPYC).", "r²SCAN single point, 5 runs (8 atoms): from 8 s (280 k-points, light settings) to 20 s (280 k-points, spin-polarised, light settings) on 4 vCPUs (AMD EPYC), summing to 76 s.", "r²SCAN relaxation, 2 runs (8 atoms): 7 s (270 k-points, 6 steps) and 16 s (576 k-points, 5 steps) on 16 vCPUs (AMD EPYC).", "r²SCAN single point with band energies (8 atoms, 320 k-points, bands at 270 k-points): 11 s on 16 vCPUs (AMD EPYC).", "Together these used 15 vCPU-minutes."]}}